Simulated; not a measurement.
{"formula": "InSn(BF4)F2", "space_group": "C2", "property": "surface energy and band edges", "of": {"face": "(1 3 -1)", "terminations": ["half a plane of In, with half a plane of F at 0.08 Å and Sn at 0.86 Å beneath it as cut", "half a plane of F, with half a plane of In at 0.08 Å and F at 0.74 Å beneath it as cut"]}, "method": {"name": "r²SCAN+rVV10 on a slab", "program": "dft"}, "notes": ["The cut isn't flat, but goes round some atoms.", "The cut breaks 1.9 In–F (2.25 Å), 1.0 B–F (1.42 Å) and 1.0 Sn–F (2.43 Å) bonds per nm², for the two new faces together.", "The slab's two sides differ, so its energy and stress are their means, and any pair of numbers is in the order of the terminations.", "The slab is bare and stoichiometric. A learned potential (PET-OMat) chose its cut.", "The values leave out spin–orbit coupling.", "The remaining notes are on the crystal's structure and ground state.", "The gap of a halide in r²SCAN+rVV10 is typically 25 to 35% too narrow, by our tests."], "caution": "Some of these results are doubtful; see the notes after them.", "values": {"mean_surface_energy_J_per_m2": null, "ionisation_energy_eV": null, "electron_affinity_eV": null}, "structure": {"cell": {"a": 6.733, "b": 13.036, "c": 5.359, "beta": 132.34}, "sites": [["In", "2a", 0, 0, 0], ["Sn", "2b", 0, 0.7475, 0.5], ["B", "2b", 0, 0.2587, 0.5], ["F", "4c", -0.0763, 0.3192, 0.2341], ["F", "4c", 0.2184, 0.6313, 0.8378], ["F", "4c", 0.2159, 0.195, 0.6059]], "relaxed_in": "r²SCAN+rVV10", "starting_structure": "a calculated one from the Alexandria database", "slab": {"atoms": 108, "thickness_A": 20.1, "surface_cell": {"a": 10.09, "b": 10.96, "gamma": 69.5}}}, "ground_state": {"method": "r²SCAN+rVV10", "program": "dft", "energy_above_hull_meV_per_atom": 79, "magnetic_order": "none"}, "notes_on_the_results": {"notes": ["As cut, the slab has an electric field inside, from a polar cut or from charge that passes between its sides, and it wasn't relaxed. Another termination of this face needn't have one. Such a field tilts a slab's levels, and makes its energy depend on its thickness. So its figures are unreliable, and none is given as a value.", "The remaining notes are on the crystal's structure and ground state.", "The crystal's relaxation moved far from the starting structure."], "on_the_method": {"known_error": "None applies, since it gives no value."}}, "run_times": {"this_property": ["The learned potential PET-OMat, first guess at the structure, which DFT may not use (9 atoms): 10 s on 4 vCPUs (AMD EPYC).", "The learned potential PET-OMat, screening and relaxations of candidate slabs, 6 runs (at most 128 atoms): from 1.9 min (1 face) to 12 min (14 faces) on 16 vCPUs (AMD EPYC), summing to 26 min.", "r²SCAN+rVV10 single point, 19 runs: from 8 s (18 atoms, 32 k-points) to 11 min (108 atoms, 30 k-points, cell with vacuum) on 16 vCPUs, summing to 32 min.", "r²SCAN+rVV10 single point, 6 runs (9 atoms): from 10 s (64 k-points) to 15 s (72 k-points) on 4 vCPUs (Intel Xeon), summing to 72 s.", "r²SCAN+rVV10 relaxation in a fixed cell, 2 runs (8 k-points, cell with vacuum): 78 s (36 atoms, 12 steps) and 3.0 min (54 atoms, 11 steps) on 16 vCPUs (Intel Xeon).", "r²SCAN+rVV10 single point with band energies (54 atoms, 8 k-points, bands at 18 k-points, cell with vacuum): 98 s on 16 vCPUs (Intel Xeon).", "r²SCAN+rVV10 single point with band energies, 2 runs (9 atoms, bands at 1 k-point): 8 s (32 k-points) and 11 s (45 k-points) on 4 vCPUs (Intel Xeon).", "HSE06 single point with band energies (9 atoms, 32 k-points, bands at 2 k-points): 14 s on 16 vCPUs (Intel Xeon).", "Together these used 17 vCPU-hours.", "These runs were for 9 cuts of its faces together."]}}